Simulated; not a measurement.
{"formula": "GdSc(BO3)2", "space_group": "R-3", "property": "magnetocrystalline anisotropy and orbital moments", "method": {"name": "r²SCAN with spin–orbit coupling, in the projected form, by second variation, and then self-consistently", "program": "dft", "known_error": "On insulators of Gd and Eu in our tests, the results that passed our checks missed the measured anisotropy by up to 0.4 meV for each such atom. r²SCAN has no unique form for spins that can tilt. On 60 random magnets with small cells, in the DFT code but with older PAW data and coarser k-meshes, the spin–orbit part in its multicollinear form, which we trust less, differed from the projected form's by a median of 21%, and had the other sign for 6."}, "notes": ["These values belong to the calculated collinear order, which may well not be the real one, and another order would have others.", "A half-filled f shell has next to no orbital moment, so its own anisotropy is small. In our tests on gadolinium and on compounds of it and of europium, the results that passed our checks missed the measured anisotropy by up to 0.4 meV for each such atom in insulators, in r²SCAN, and by up to 1.8 in metals, in PBEsol.", "The anisotropy is for 0 K, and includes the dipolar energy. We haven't tested the orbital moments against measurements.", "The remaining notes are on the crystal's structure and ground state.", "The gap in r²SCAN is typically 20 to 30% too narrow, by our tests.", "r²SCAN can choose the wrong magnetic order, or give one to a crystal that really has none."], "caution": "Some of these results are doubtful; see the notes after them.", "values": {"anisotropy_constant_MJ_per_m3": -0.066, "anisotropy_energy_meV_per_magnetic_atom": -0.046, "easy_plane_at_right_angles_to": "c", "direction_is_clear_of_the_known_error": false, "spin_magnetisation_T": 0.73, "orbital_moments_μB": {"spins along c": {"Gd": 0.016}, "spins along a": {"Gd": 0.017}}}, "structure": {"cell": {"a": 4.898, "c": 16.097}, "sites": [["Gd", "3a", 0, 0, 0], ["Sc", "3b", 0, 0, 0.5], ["B", "6c", 0, 0, 0.2439], ["O", "18f", 0.0252, 0.2929, 0.2454]], "relaxed_in": "r²SCAN", "starting_structure": "a guess, made by putting other elements into another crystal's structure, and relaxing or resizing it with learned potentials"}, "ground_state": {"method": "r²SCAN", "program": "dft", "energy_above_hull_meV_per_atom": 14, "magnetic_order": "ferromagnetic", "kind_of_order_is_decided_in_this_method": false}, "notes_on_the_results": {"notes": ["Spin–orbit coupling is added to the collinear state by second variation, and then self-consistently. In r²SCAN the spin moments within atomic spheres are Gd 6.87 μB. Without spin–orbit coupling, and on a rough k-mesh, the gap is about 4.6 eV. With the coupling, the narrowest in the self-consistent runs is 4.33 eV.", "The spins come out lying in the plane at right angles to c. Along c they cost 0.046 meV per magnetic atom more, so K = −0.066 MJ/m³. K is less than semilocal functionals can miss by for half-filled f shells, so which direction is easier isn't settled.", "In meV per magnetic atom, the energy along a less that along c is made of −0.0119 from spin–orbit coupling in second variation, +0.0043 from making it self-consistent and −0.0383 from the dipolar fields between the atoms (without a sample's shape). Half the change in each element's spin–orbit energy is Gd +0.0102, Sc −0.0003, B −0.0001, O −0.0052. That splits what two elements cause together equally between them, and would add up to the first part if second order were exact. Here the shares add up to +0.0047, which is far from it, so they are at best a rough guide to which element causes the anisotropy.", "Orbital moments are means over a site's atoms, projected on orthogonalised (Löwdin) atomic orbitals, in second variation, and positive where parallel to the atom's spin.", "The anisotropy field 2|K|/M would be 0.227 T, but no field, magnetic hardness or energy product is given as a value, since K's sign isn't settled.", "The dipolar part is summed over the spin density of the run without spin–orbit coupling. It leaves out each atom's field on itself, taking an atom to be all the points that lie nearest to it. With touching spheres as the atoms, it would be −0.0388 meV per magnetic atom, in place of −0.0383.", "In its projected form, r²SCAN sees the spin density only along the direction that is being tested, so a tilt of the spins away from that direction has no exchange field.", "The finest k-mesh has 784 points, with a smearing of 0.05 eV. The directions are compared by their free energies at that smearing. The PAW data and the cutoff, of 594 eV, are the defaults of the DFT code.", "The remaining notes are on the crystal's structure and ground state.", "The magnetic order is undecided, since the lowest states are too close to rank with confidence.", "The gap depends on the order: in r²SCAN and on the same k-points, another state, with opposed spins and no net moment, has a gap that is 0.08 eV wider."]}, "run_times": {"this_property": ["r²SCAN single point (10 atoms, 98 k-points, spin-polarised): 7 s on 8 vCPUs (Intel Xeon).", "NumPy and SciPy, dipolar sum over the spin density: 4 s on 8 vCPUs (Intel Xeon).", "r²SCAN single point with force-theorem magnetic anisotropy, continued from the converged state, 2 runs (10 atoms, 98 k-points, spin-polarised): 18 s and 46 s (784-point k-mesh for the non-self-consistent bands) on 8 vCPUs (Intel Xeon).", "r²SCAN+SOC single point, 2 runs (10 atoms, 784 k-points, non-collinear): 88 s to 3.9 min each on 8 vCPUs (Intel Xeon).", "Together these used 53 vCPU-minutes."]}}